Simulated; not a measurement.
{"series": "desorption of a radical, as the reaction changes (crystal: AlAs; face: (110); cover of the other sites: none; other atom's group: CH₃; at a surface As atom)", "what_changes": "the reaction", "about": "These values are gathered from the members' own records, and the series may have further members that aren't given here. A pair of members is compared in the methods that have both. The methods disagree on it if two put it in opposite orders, each by more than any stated margin, and it's otherwise too close to tell if one is within that margin. Signs are counted likewise. A percentage is null where the mean size is within the margin. Agreement between methods doesn't show that they're right.", "quantities": [{"quantity": "the desorption energy, in eV", "methods_and_checks": ["Plane-wave PAW DFT on slabs in the DFT code, with no zero-point terms. A learned potential proposed the structures, r²SCAN+rVV10 converged them, and any other method is a single point on those. Too few measurements were found to check this sort of step. Against the measured barrier to methyl's desorption from GaAs(001), whose face and coverage needn't be ours, r²SCAN+rVV10 was 0.37 eV too low (19% of its size). On the same structures the error was 0.26 eV (13%) in HSE06-D3(BJ), 0.36 eV (18%) in rev-vdW-DF2, 0.74 eV (38%) in RPBE. RPBE has no dispersion term, so can put a state that dispersion binds, as it does a large adsorbed molecule, far too high. The methods' agreement is therefore also counted without it."], "members": [{"member": "Al(CH₃)₂* → AlCH₃* + CH₃(g)", "r²SCAN+rVV10": 2.97, "HSE06-D3(BJ)": 3.09, "rev-vdW-DF2": 3.12, "RPBE": 2.52}, {"member": "Ga(CH₃)₂* → GaCH₃* + CH₃(g)", "note": "Its own record lists a doubt.", "r²SCAN+rVV10": 2.67, "HSE06-D3(BJ)": 2.92, "rev-vdW-DF2": 2.68, "RPBE": 2.06}, {"member": "In(CH₃)₂* → InCH₃* + CH₃(g)", "r²SCAN+rVV10": 2.13, "HSE06-D3(BJ)": 2.39, "rev-vdW-DF2": 2.2, "RPBE": 1.6}], "agreement": {"margin": 0.03, "all methods but RPBE": {"on_each_member's_sign": {"agree": 3, "disagree": 0}, "on_each_pair's_order": {"agree": 3, "disagree": 0}}, "all methods": {"on_each_member's_sign": {"agree": 3, "disagree": 0}, "on_each_pair's_order": {"agree": 3, "disagree": 0}}, "HSE06-D3(BJ) against r²SCAN+rVV10": {"on_each_member's_sign": {"agree": 3, "disagree": 0}, "on_each_pair's_order": {"agree": 3, "disagree": 0}, "mean_difference": 0.21, "mean_absolute_difference_as_percent_of_the_mean_size": 8.1, "mean_absolute_difference_in_changes_between_members_as_percent_of_their_mean_size": 16.7}, "rev-vdW-DF2 against r²SCAN+rVV10": {"on_each_member's_sign": {"agree": 3, "disagree": 0}, "on_each_pair's_order": {"agree": 3, "disagree": 0}, "mean_difference": 0.0767, "mean_absolute_difference_as_percent_of_the_mean_size": 3.0, "mean_absolute_difference_in_changes_between_members_as_percent_of_their_mean_size": 16.7}, "RPBE against r²SCAN+rVV10": {"on_each_member's_sign": {"agree": 3, "disagree": 0}, "on_each_pair's_order": {"agree": 3, "disagree": 0}, "mean_difference": -0.53, "mean_absolute_difference_as_percent_of_the_mean_size": 20.5, "mean_absolute_difference_in_changes_between_members_as_percent_of_their_mean_size": 19.0}}}]}